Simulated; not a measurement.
{"formula": "Mn3Ni12Zn", "space_group": "P4/mmm", "property": "electric field gradients and quadrupole couplings", "method": {"name": "r²SCAN", "program": "our DFT code", "known_error": "In our tests on 74 crystals, none a known magnet or with a U, 83 quadrupole couplings lay typically 10% from the measured ones, but small ones can be far off, and in four salts with nearly degenerate d orbitals Fe's Mössbauer splittings were mostly 1.6 to 3 times too large."}, "notes": ["The gradients are for atoms at rest. Vzz is the tensor's principal value of largest size. A coupling is the size of eQVzz/h, for the isotope's tabulated quadrupole moment Q (Stone, IAEA, INDC(NDS)-0833, 2021). A site's number counts its element's sites in the structure's order.", "The gradients are those of the magnetic state, whose order, uneven filling of the orbitals or slight distortion can give a site a gradient or an asymmetry that the structure's symmetry forbids. Where it makes a site's atoms differ, the largest is given. An NQR line leaves out the hyperfine field of that order, which would split it.", "The remaining notes are on the crystal's structure and ground state.", "r²SCAN can give a metal moments that are too large, or that the real one lacks, and can choose the wrong order."], "caution": "Some of these results are doubtful; see the notes after them.", "values": {"sites": {"Mn1": {"Vzz_1e21_V_per_m2": 0.08, "asymmetry": 0.0, "Vzz_axis": "along c", "isotope": "55Mn", "quadrupole_coupling_size_MHz": 0.615, "highest_NQR_line_MHz": 0.184}, "Mn2": {"Vzz_1e21_V_per_m2": -0.21, "asymmetry": 0.0, "Vzz_axis": "along c", "isotope": "55Mn", "quadrupole_coupling_size_MHz": 1.64, "highest_NQR_line_MHz": 0.491}, "Ni1": {"Vzz_1e21_V_per_m2": 1.07, "asymmetry": 0.0, "isotope": "61Ni", "quadrupole_coupling_size_MHz": 4.18, "highest_NQR_line_MHz": 2.09}, "Ni2": {"Vzz_1e21_V_per_m2": 0.03}, "Ni3": {"Vzz_1e21_V_per_m2": 0.68, "asymmetry": 0.0, "isotope": "61Ni", "quadrupole_coupling_size_MHz": 2.66, "highest_NQR_line_MHz": 1.33}, "Ni4": {"Vzz_1e21_V_per_m2": 1.03, "asymmetry": 0.01, "isotope": "61Ni", "quadrupole_coupling_size_MHz": 4.02, "highest_NQR_line_MHz": 2.01}, "Ni5": {"Vzz_1e21_V_per_m2": 0.58, "asymmetry": 0.25, "isotope": "61Ni", "quadrupole_coupling_size_MHz": 2.25, "highest_NQR_line_MHz": 1.14}, "Zn": {"Vzz_1e21_V_per_m2": 0.24, "asymmetry": 0.0, "isotope": "67Zn", "quadrupole_coupling_size_MHz": 0.718, "highest_NQR_line_MHz": 0.216}}}, "structure": {"cell": {"a": 3.545, "c": 14.143}, "sites": [["Mn", "1a", 0, 0, 0], ["Mn", "2g", 0, 0, 0.2512], ["Ni", "1c", 0.5, 0.5, 0], ["Ni", "1d", 0.5, 0.5, 0.5], ["Ni", "2h", 0.5, 0.5, 0.2511], ["Ni", "4i", 0, 0.5, 0.1254], ["Ni", "4i", 0, 0.5, 0.3761], ["Zn", "1b", 0, 0, 0.5]], "relaxed_in": "r²SCAN", "starting_structure": "a calculated one from the Alexandria database"}, "ground_state": {"method": "r²SCAN", "program": "our DFT code", "energy_above_hull_meV_per_atom": 6, "magnetic_order": "ferromagnetic"}, "notes_on_the_results": {"notes": ["At Mn1, a coarser mesh of k-points changes the gradient by 20%.", "By Löwdin's projections, Mn1's d orbitals hold 5.72 electrons, and dxy + dx²−y² − (dxz + dyz)/2 − dz² is +0.01, with z along the axis of Vzz; Mn2's d orbitals hold 5.73 electrons, and dxy + dx²−y² − (dxz + dyz)/2 − dz² is −0.01, with z along the axis of Vzz. These counts move charge from anions to cations, so they compare only between sites with like neighbours, and to about 0.03 electron. A positive imbalance makes Vzz more positive, but uneven p orbitals, which aren't counted, often outweigh it.", "The gradient at Ni1, Ni2, Ni3, Ni4 and Ni5 is less sure than the known error says. In our repeats of gradients over 0.3 × 10²¹ V/m² that passed our other checks, our DFT code's and VASP's sizes differed by over a quarter at 17 of 48 sites of Ni and 12 of 44 of Ir, against 4% of all others.", "At Ni1, Ni2, Ni3, Ni4, Ni5 and Zn, a coarser mesh of k-points may change the gradient by up to a quarter, or by 0.04 × 10²¹ V/m² where it is small.", "At Ni2 the asymmetry comes out as 0.00, and 61Ni's coupling and highest NQR line as 0.133 and 0.067 MHz. Only Vzz is given as a value, and it shows only that the gradient is near zero, since in a metal so small a one may be mostly the k-mesh's noise."]}, "run_times": {"this_property": ["Our DFT code, r²SCAN single point with electric field gradients, 2 runs (16 atoms, spin-polarised): 37 s (484 k-points) and 60 s (1,014 k-points) on 16 vCPUs (AMD EPYC).", "Our DFT code, r²SCAN single point (16 atoms, 1,176 k-points, spin-polarised): 84 s on 16 vCPUs (AMD EPYC).", "Together these used 48 vCPU-minutes."]}}